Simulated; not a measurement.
{"series": "Core levels of the products of the adsorption of BCl3 on wurtzite ZnO(10-10)", "what_changes": "how the surface is ended", "about": "These values are gathered from the members' own records, and the series may have further members that aren't given here. A pair of members is compared in the methods that have both. The methods disagree on it if two put it in opposite orders, each by more than any stated margin, and it's otherwise too close to tell if one is within that margin. Signs are counted likewise. A percentage is null where the mean size is within the margin. Agreement between methods doesn't show that they're right.", "quantities": [{"quantity": "B 1s binding energy from the clean face's vacuum level, in eV", "methods_and_checks": ["Plane-wave PAW DFT in VASP 6.6.1, as the difference of total energies with and without a core hole, corrected on a surface for the hole's periodic images. Each functional takes the same structure, which r²SCAN+rVV10 in our DFT code relaxed, mostly from a learned potential's proposal. Each element's binding energies are tied to one measured line, so the functionals' agreement on their size shows little, and it's their changes between members that test them. The runs have a frozen core, and on our test molecules r²SCAN's 2p shifts of Al, Si, P and S were on average 6 to 7% larger than all-electron PySCF's, by up to 0.6 eV, and some metals' were off by as large a share or more. A small shift whose initial- and final-state parts nearly cancel can be off by a larger one. A member with unlike atoms of an element gives the sort that its note names. Unless the quantity names an element, that atom can be of another element from one member to the next, as the one that binds comes first. Outside metals each face has its own zero, its vacuum level, so a change of binding energy between faces includes that of their potentials, and spectra wouldn't show it as it stands. Members can differ in their site and coverage, and their own records have the known errors."], "members": [{"member": "bare wurtzite ZnO(10-10)", "note": "1s of B in BCl2, bonded to 2 Cl, and to O of the surface; its own record has a doubt; its sort is unchecked against measurements. Its energy was slow to settle, probably as electrons drifted into a level that the hole pulls down, so every functional's value may include some or all of that transfer.", "r²SCAN": 198.5, "HSE06": 198.62, "PBEsol": 198.39}, {"member": "fluorinated wurtzite ZnO(10-10), with 11.9 F per nm²", "note": "1s of B in BCl2, bonded to 2 Cl, and to O of the surface; its sort is unchecked against measurements", "r²SCAN": 199.52, "HSE06": 199.64, "PBEsol": 199.33}], "agreement": {"margin": 0.1, "all methods": {"on_each_member's_sign": {"agree": 2, "disagree": 0}, "on_each_pair's_order": {"agree": 1, "disagree": 0}}, "HSE06 against r²SCAN": {"on_each_member's_sign": {"agree": 2, "disagree": 0}, "on_each_pair's_order": {"agree": 1, "disagree": 0}, "mean_difference": 0.12, "mean_absolute_difference_as_percent_of_the_mean_size": 0.1, "mean_absolute_difference_in_changes_between_members_as_percent_of_their_mean_size": 0.0}, "PBEsol against r²SCAN": {"on_each_member's_sign": {"agree": 2, "disagree": 0}, "on_each_pair's_order": {"agree": 1, "disagree": 0}, "mean_difference": -0.15, "mean_absolute_difference_as_percent_of_the_mean_size": 0.1, "mean_absolute_difference_in_changes_between_members_as_percent_of_their_mean_size": 7.8}}}, {"quantity": "shift from free BCl3's B bonded to 3 Cl, in eV", "methods_and_checks": ["Plane-wave PAW DFT in VASP 6.6.1, as the difference of total energies with and without a core hole, corrected on a surface for the hole's periodic images. Each functional takes the same structure, which r²SCAN+rVV10 in our DFT code relaxed, mostly from a learned potential's proposal. Each element's binding energies are tied to one measured line, so the functionals' agreement on their size shows little, and it's their changes between members that test them. The runs have a frozen core, and on our test molecules r²SCAN's 2p shifts of Al, Si, P and S were on average 6 to 7% larger than all-electron PySCF's, by up to 0.6 eV, and some metals' were off by as large a share or more. A small shift whose initial- and final-state parts nearly cancel can be off by a larger one. A member with unlike atoms of an element gives the sort that its note names. Unless the quantity names an element, that atom can be of another element from one member to the next, as the one that binds comes first. Outside metals each face has its own zero, its vacuum level, so a change of binding energy between faces includes that of their potentials, and spectra wouldn't show it as it stands. Members can differ in their site and coverage, and their own records have the known errors."], "members": [{"member": "bare wurtzite ZnO(10-10)", "note": "1s of B in BCl2, bonded to 2 Cl, and to O of the surface; counted from free BCl3's B bonded to 3 Cl; its own record has a doubt; its sort is unchecked against measurements. Its energy was slow to settle, probably as electrons drifted into a level that the hole pulls down, so every functional's value may include some or all of that transfer.", "r²SCAN": -1.48, "HSE06": -1.36, "PBEsol": -1.59}, {"member": "fluorinated wurtzite ZnO(10-10), with 11.9 F per nm²", "note": "1s of B in BCl2, bonded to 2 Cl, and to O of the surface; counted from free BCl3's B bonded to 3 Cl; its sort is unchecked against measurements", "r²SCAN": -0.46, "HSE06": -0.34, "PBEsol": -0.65}], "agreement": {"margin": 0.1, "all methods": {"on_each_member's_sign": {"agree": 2, "disagree": 0}, "on_each_pair's_order": {"agree": 1, "disagree": 0}}, "HSE06 against r²SCAN": {"on_each_member's_sign": {"agree": 2, "disagree": 0}, "on_each_pair's_order": {"agree": 1, "disagree": 0}, "mean_difference": 0.12, "mean_absolute_difference_as_percent_of_the_mean_size": 12.4, "mean_absolute_difference_in_changes_between_members_as_percent_of_their_mean_size": 0.0}, "PBEsol against r²SCAN": {"on_each_member's_sign": {"agree": 2, "disagree": 0}, "on_each_pair's_order": {"agree": 1, "disagree": 0}, "mean_difference": -0.15, "mean_absolute_difference_as_percent_of_the_mean_size": 15.5, "mean_absolute_difference_in_changes_between_members_as_percent_of_their_mean_size": 7.8}}}, {"quantity": "Cl 2p3/2 binding energy from the clean face's vacuum level, in eV", "methods_and_checks": ["Plane-wave PAW DFT in VASP 6.6.1, as the difference of total energies with and without a core hole, corrected on a surface for the hole's periodic images. Each functional takes the same structure, which r²SCAN+rVV10 in our DFT code relaxed, mostly from a learned potential's proposal. Each element's binding energies are tied to one measured line, so the functionals' agreement on their size shows little, and it's their changes between members that test them. The runs have a frozen core, and on our test molecules r²SCAN's 2p shifts of Al, Si, P and S were on average 6 to 7% larger than all-electron PySCF's, by up to 0.6 eV, and some metals' were off by as large a share or more. A small shift whose initial- and final-state parts nearly cancel can be off by a larger one. A member with unlike atoms of an element gives the sort that its note names. Unless the quantity names an element, that atom can be of another element from one member to the next, as the one that binds comes first. Outside metals each face has its own zero, its vacuum level, so a change of binding energy between faces includes that of their potentials, and spectra wouldn't show it as it stands. Members can differ in their site and coverage, and their own records have the known errors."], "members": [{"member": "bare wurtzite ZnO(10-10)", "note": "2p3/2 of Cl, bonded to 2 Zn of the surface; its sort is unchecked against measurements", "r²SCAN": 203.77, "HSE06": 203.74, "PBEsol": 203.8}, {"member": "fluorinated wurtzite ZnO(10-10), with 11.9 F per nm²", "note": "2p3/2 of Cl, bonded to 2 Zn of the surface; its sort is unchecked against measurements", "r²SCAN": 205.74, "HSE06": 205.85, "PBEsol": 205.64}], "agreement": {"margin": 0.1, "all methods": {"on_each_member's_sign": {"agree": 2, "disagree": 0}, "on_each_pair's_order": {"agree": 1, "disagree": 0}}, "HSE06 against r²SCAN": {"on_each_member's_sign": {"agree": 2, "disagree": 0}, "on_each_pair's_order": {"agree": 1, "disagree": 0}, "mean_difference": 0.04, "mean_absolute_difference_as_percent_of_the_mean_size": 0.0, "mean_absolute_difference_in_changes_between_members_as_percent_of_their_mean_size": 7.1}, "PBEsol against r²SCAN": {"on_each_member's_sign": {"agree": 2, "disagree": 0}, "on_each_pair's_order": {"agree": 1, "disagree": 0}, "mean_difference": -0.035, "mean_absolute_difference_as_percent_of_the_mean_size": 0.0, "mean_absolute_difference_in_changes_between_members_as_percent_of_their_mean_size": 6.6}}}, {"quantity": "shift from free BCl3's Cl bonded to B, in eV", "methods_and_checks": ["Plane-wave PAW DFT in VASP 6.6.1, as the difference of total energies with and without a core hole, corrected on a surface for the hole's periodic images. Each functional takes the same structure, which r²SCAN+rVV10 in our DFT code relaxed, mostly from a learned potential's proposal. Each element's binding energies are tied to one measured line, so the functionals' agreement on their size shows little, and it's their changes between members that test them. The runs have a frozen core, and on our test molecules r²SCAN's 2p shifts of Al, Si, P and S were on average 6 to 7% larger than all-electron PySCF's, by up to 0.6 eV, and some metals' were off by as large a share or more. A small shift whose initial- and final-state parts nearly cancel can be off by a larger one. A member with unlike atoms of an element gives the sort that its note names. Unless the quantity names an element, that atom can be of another element from one member to the next, as the one that binds comes first. Outside metals each face has its own zero, its vacuum level, so a change of binding energy between faces includes that of their potentials, and spectra wouldn't show it as it stands. Members can differ in their site and coverage, and their own records have the known errors."], "members": [{"member": "bare wurtzite ZnO(10-10)", "note": "2p3/2 of Cl, bonded to 2 Zn of the surface; counted from free BCl3's Cl bonded to B; its sort is unchecked against measurements", "r²SCAN": -3.11, "HSE06": -3.15, "PBEsol": -3.07}, {"member": "fluorinated wurtzite ZnO(10-10), with 11.9 F per nm²", "note": "2p3/2 of Cl, bonded to 2 Zn of the surface; counted from free BCl3's Cl bonded to B; its sort is unchecked against measurements", "r²SCAN": -1.13, "HSE06": -1.04, "PBEsol": -1.23}], "agreement": {"margin": 0.1, "all methods": {"on_each_member's_sign": {"agree": 2, "disagree": 0}, "on_each_pair's_order": {"agree": 1, "disagree": 0}}, "HSE06 against r²SCAN": {"on_each_member's_sign": {"agree": 2, "disagree": 0}, "on_each_pair's_order": {"agree": 1, "disagree": 0}, "mean_difference": 0.025, "mean_absolute_difference_as_percent_of_the_mean_size": 3.1, "mean_absolute_difference_in_changes_between_members_as_percent_of_their_mean_size": 6.6}, "PBEsol against r²SCAN": {"on_each_member's_sign": {"agree": 2, "disagree": 0}, "on_each_pair's_order": {"agree": 1, "disagree": 0}, "mean_difference": -0.03, "mean_absolute_difference_as_percent_of_the_mean_size": 3.3, "mean_absolute_difference_in_changes_between_members_as_percent_of_their_mean_size": 7.1}}}, {"quantity": "shift from the substrate's own line, of a surface atom that the species has changed, in eV", "methods_and_checks": ["Plane-wave PAW DFT in VASP 6.6.1, as the difference of total energies with and without a core hole, corrected on a surface for the hole's periodic images. Each functional takes the same structure, which r²SCAN+rVV10 in our DFT code relaxed, mostly from a learned potential's proposal. Each element's binding energies are tied to one measured line, so the functionals' agreement on their size shows little, and it's their changes between members that test them. The runs have a frozen core, and on our test molecules r²SCAN's 2p shifts of Al, Si, P and S were on average 6 to 7% larger than all-electron PySCF's, by up to 0.6 eV, and some metals' were off by as large a share or more. A small shift whose initial- and final-state parts nearly cancel can be off by a larger one. A member with unlike atoms of an element gives the sort that its note names. Unless the quantity names an element, that atom can be of another element from one member to the next, as the one that binds comes first. Outside metals each face has its own zero, its vacuum level, so a change of binding energy between faces includes that of their potentials, and spectra wouldn't show it as it stands. Members can differ in their site and coverage, and their own records have the known errors."], "members": [{"member": "bare wurtzite ZnO(10-10)", "note": "2p3/2 of surface Zn bonded to 3 O, and to Cl of the species; the mean of 1 at 0.30 and 2 at 0.68 in r²SCAN; its sort is unchecked against measurements", "r²SCAN": 0.55, "HSE06": 0.57, "PBEsol": 0.53}, {"member": "fluorinated wurtzite ZnO(10-10), with 11.9 F per nm²", "note": "1s of surface O bonded to 2 Zn, and to B of the species; its sort is unchecked against measurements", "r²SCAN": 1.62, "HSE06": 1.66, "PBEsol": 1.49}], "agreement": {"margin": 0.1, "all methods": {"on_each_member's_sign": {"agree": 2, "disagree": 0}, "on_each_pair's_order": {"agree": 1, "disagree": 0}}, "HSE06 against r²SCAN": {"on_each_member's_sign": {"agree": 2, "disagree": 0}, "on_each_pair's_order": {"agree": 1, "disagree": 0}, "mean_difference": 0.03, "mean_absolute_difference_as_percent_of_the_mean_size": 2.8, "mean_absolute_difference_in_changes_between_members_as_percent_of_their_mean_size": 1.9}, "PBEsol against r²SCAN": {"on_each_member's_sign": {"agree": 2, "disagree": 0}, "on_each_pair's_order": {"agree": 1, "disagree": 0}, "mean_difference": -0.075, "mean_absolute_difference_as_percent_of_the_mean_size": 6.9, "mean_absolute_difference_in_changes_between_members_as_percent_of_their_mean_size": 10.3}}}]}